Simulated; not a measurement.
{"formula": "K3Mn(CO3)(PO4)", "space_group": "P2_1/m", "property": "effective masses", "method": {"name": "r²SCAN+U without spin–orbit coupling or phonons, as the bare bands' conductivity masses, averaged over each edge's carriers at 300 K", "program": "The DFT code and BoltzTraP2 26.3.1"}, "notes": ["A carrier's mass is the harmonic mean over directions.", "The distance to the next band is the least at one k-point, among the states within 0.1 eV of the edge.", "The masses are averaged over magnetic domains.", "The moments are held in their order, which a real crystal may have lost at 300 K. Another order, even of nearly the same energy, can halve or double a heavy mass.", "Values are capped at 50 mₑ. A heavier mass is only rough, and the interpolation's noise can make it far too light.", "These masses can depend strongly on the U, and with the same U two codes differed by a quarter in one of our tests. Real carriers in such a crystal may hop as small polarons, which are left out.", "The remaining notes are on the crystal's structure and ground state.", "In our tests on oxides of divalent Mn or Ni, the gap in r²SCAN with a U was mostly too narrow, by up to 1.8 eV.", "r²SCAN+U can choose the wrong magnetic order, or give one to a crystal that really has none."], "caution": "Some of these results are doubtful; see the notes after them.", "structure": {"cell": {"a": 5.643, "b": 6.937, "c": 9.572, "beta": 90.44}, "sites": [["K", "2e", 0.2436, 0.25, 0.4279], ["K", "4f", 0.2571, 0.5082, 0.7823], ["Mn", "2e", 0.7623, 0.25, 0.8565], ["C", "2e", 0.7458, 0.25, 0.5775], ["P", "2e", 0.2687, 0.25, 0.0829], ["O", "2e", 0.0847, 0.25, 0.9635], ["O", "2e", 0.5519, 0.25, 0.6496], ["O", "2e", 0.5204, 0.25, 0.0194], ["O", "2e", 0.7403, 0.25, 0.4437], ["O", "2e", 0.9451, 0.25, 0.6456], ["O", "4f", 0.2394, 0.0694, 0.1754]], "relaxed_in": "r²SCAN+U (U = 1.7 eV on Mn)", "starting_structure": "a calculated one from the Materials Project"}, "values": {"electron_mass_mₑ": 0.56, "electron_masses_by_direction_mₑ": {"along b": 0.51, "at 17° from a": 0.58, "at 17° from the normal to the ab plane": 0.62}, "electron_density_of_states_mass_mₑ": 0.56, "effective_density_of_conduction_states_at_300_K_per_cm3": 1e+19, "distance_to_the_next_conduction_band_of_its_spin_eV": 1.0, "hole_mass_mₑ": "over 50", "hole_masses_by_direction_mₑ": {"at 20° from c": "over 50", "along b": "over 50", "at 20° from the normal to the bc plane": "over 50"}, "hole_density_of_states_mass_mₑ": 24, "effective_density_of_valence_states_at_300_K_per_cm3": 3e+21, "distance_to_the_next_valence_band_of_its_spin_eV": 0.01}, "ground_state": {"method": "r²SCAN+U", "program": "dft", "energy_above_hull_meV_per_atom": 0, "magnetic_order": "antiferromagnetic"}, "notes_on_the_results": {"notes": ["Holes: 250 mₑ at 20° from c, 490 along b and 1200 at 20° from the normal to the bc plane, with a harmonic mean of 430. Their density-of-states mass, with all bands and valleys, is 24.3 mₑ. At the edge's own wavevector, the next band of its spin lies 0.02 eV lower. Among the states within 0.1 eV of the edge, that vertical distance falls to about 0.01 eV.", "The magnetic cell is twice as large as the crystal's primitive cell. That folds the bands, so the next band can be the same one, brought from another wavevector."], "on_the_method": {"known_error": "We have no test on magnets or on bands as narrow as its holes', whose masses depend strongly on the functional and the U, and whose real carriers often hop as small polarons."}}, "run_times": {"this_property": ["r²SCAN+U single point with band energies, 5 runs (52 atoms, 60 k-points, spin-polarised): from 49 s (bands at 43 k-points) to 9.5 min (bands at 320 k-points) on 16 vCPUs, summing to 19 min.", "BoltzTraP2, band interpolation and Boltzmann transport (52 atoms, 10 bands, 376 irreducible k-points): 6 s on 4 vCPUs (Intel Xeon).", "Together these used 5.1 vCPU-hours."]}}